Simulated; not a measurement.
{"formula": "Ca3Al2O6", "space_group": "I4/mmm", "property": "quasiparticle band gap", "method": {"name": "G₀W₀ from r²SCAN, without phonons or spin–orbit coupling", "program": "dft", "known_error": "In our tests on 25 oxides such as SnO₂, CaO and LaAlO₃, G₀W₀ from r²SCAN missed 12 measured band gaps by 0.4 eV on average, either way, and lay 0.3 above 13 edges of absorption."}, "notes": ["Excitons absorb light below this gap: by some tens of meV in a covalent semiconductor, by up to several tenths of an eV in an oxide, and by 1 to 4 eV where molecular ions or separate groups, such as NO₂⁻ or VO₄³⁻, hold them.", "The DFT code gives the quasiparticle levels, and our own scripts extrapolate them in plane waves and k-points and interpolate them onto a denser mesh of k-points.", "Coordinates of k are in the reciprocal axes of the conventional cell."], "values": {"band_gap_eV": 5.22, "gap_type": "indirect", "valence_top_at": "zone-boundary point k = (0.5, 0.5, 0.5)", "conduction_bottom_at": "Γ", "least_direct_gap_eV": 5.5, "least_direct_gap_at": "zone-boundary point k = (0.5, 0.5, 0.5)", "numerical_error_eV": 0.11, "quasiparticle_weight_at_valence_top": 0.79, "quasiparticle_weight_at_conduction_bottom": 0.84, "gap_between_the_same_states_in_r²SCAN_eV": 3.21, "gap_between_the_same_states_with_bare_exchange_eV": 12.7}, "structure": {"cell": {"a": 3.655, "c": 18.892}, "sites": [["Ca", "2a", 0, 0, 0], ["Ca", "4e", 0, 0, 0.1829], ["Al", "4e", 0, 0, 0.3975], ["O", "4e", 0, 0, 0.3031], ["O", "8g", 0, 0.5, 0.0832]], "relaxed_in": "r²SCAN", "starting_structure": "a calculated one from the Open Quantum Materials Database"}, "ground_state": {"method": "r²SCAN", "program": "dft", "energy_above_hull_meV_per_atom": 42, "band_gap_eV": 3.21, "magnetic_order": "none"}, "notes_on_the_results": {"notes": ["On 72 k-points, with the screening and the empty bands cut off at 100 eV, G₀W₀'s gap is an unconverged 4.61 eV. Extrapolating the mesh, from 36 and 72 points, changes that by −0.01 eV. Extrapolating the basis, by runs with harder PAW files and cutoffs of up to 260 eV on a coarser mesh, and by a remainder that is fitted to higher cutoffs in small cells, changes it by +0.63 eV. An edge lies between the mesh's points, where the correction is interpolated. The numerical error is about ±0.11 eV, mostly from the basis."]}, "run_times": {"this_property": ["G₀W₀@r²SCAN quasiparticle energies with their ground state, 6 runs (11 atoms): from 7 s (9 k-points, 322 bands, 100 eV screening cutoff) to 34 s (9 k-points, 1,245 bands, 260 eV screening cutoff) on 4 vCPUs (AMD EPYC), summing to 1.8 min.", "r²SCAN single point with band energies (11 atoms, 100 k-points, bands at 10 k-points): 7 s on 4 vCPUs (AMD EPYC).", "Together these used 7.5 vCPU-minutes."]}}